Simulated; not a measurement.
{"formula": "KBr", "space_group": "Fm-3m", "property": "the gap's shift by zero-point motion and by warming, and its slope", "method": {"name": "the gap with temperature, starting from the crystal as relaxed in r²SCAN+rVV10", "program": "VASP 6.6.1; our DFT code; the learned potential PET-OMAD; the learned potential PET-MAD", "settings": {"functional": "r2SCAN"}, "run_in": "r²SCAN", "by_quantity": ["band gap: r²SCAN+rVV10's gap plus its shift to 300 K, by r²SCAN's harmonic phonons, and in part a learned potential's expansion of a structure that it relaxed and DFT didn't", "slope of the gap with temperature, zero-point shift of the gap: r²SCAN's harmonic phonons, and in part a learned potential's expansion of a structure that it relaxed and DFT didn't"], "in_general": "Second-order perturbation theory (Allen, Heine and Cardona, non-adiabatic) shifts the ground state's band edges by PBEsol's or r²SCAN's harmonic phonons, corrected for long polar waves. Thermal expansion comes from a learned potential, which relaxes the crystal itself, and its effect from the ground state's method. Anharmonicity, spin–orbit coupling and excitons are omitted. PBE's zero-point shifts mostly lie within 25% of measured ones (Miglio and others, 2020), and slopes are usually too gentle. A run that names no functional takes r²SCAN where the tool allows that for the crystal, and otherwise PBEsol. In our tests on 15 crystals, r²SCAN's zero-point shifts were 40% over measured ones at the median. PBEsol's shifts are ABINIT's or Quantum ESPRESSO 7.5's, with our own pseudopotentials. r²SCAN's are VASP's, from displaced supercells. Our scripts join the sums and work out α, the expansion, supercells' force constants and, outside ABINIT, the longest waves."}, "caution": "Some of these results are doubtful; see the notes after them.", "structure": {"cell": {"a": 6.54}, "sites": [["K", "4a", 0, 0, 0], ["Br", "4b", 0.5, 0.5, 0.5]], "relaxed_in": "r²SCAN+rVV10", "starting_structure": "a measured one from the Crystallography Open Database"}, "values": {"zero-point_shift_of_the_gap_with_r²SCAN's_phonons_in_meV": -244, "shift_of_the_gap_at_300_K_from_the_static_crystal's_with_r²SCAN's_phonons_in_meV": -625, "change_of_the_gap_with_temperature_near_300_K_with_r²SCAN's_phonons_in_meV/K": -1.65, "change_of_the_gap_with_temperature_near_300_K_at_a_fixed_lattice_with_r²SCAN's_phonons_in_meV/K": -1.304, "zero-point_shift_of_the_gap_at_a_fixed_lattice_with_r²SCAN's_phonons_in_meV": -218, "shift_of_the_gap_at_300_K_at_a_fixed_lattice_with_r²SCAN's_phonons_in_meV": -510, "band_gap_at_300_K_with_r²SCAN's_phonons_in_eV": 4.43, "Fröhlich_coupling_α_of_the_more_strongly_coupled_carrier_with_r²SCAN's_phonons": 6.9}, "notes_on_the_results": {"notes": ["The gap with temperature, by the non-adiabatic theory of Allen, Heine and Cardona in VASP, with r²SCAN's electrons and harmonic phonons in the ground state's own cell. Between the ground state's band edges this calculation has a gap of 5.16 eV.", "At a fixed lattice, zero-point motion moves the valence edge (at Γ) by +145 meV and the conduction edge (at Γ) by −72, and so the gap by −218. At 300 K these are +334, −177 and −510 meV.", "For comparison, the long-range field of polar phonons alone would bind a hole by 144 meV (α = 6.9, with ⟨√m⟩² = 2.1 electron masses), and an electron by 61 meV (α = 2.9, with ⟨√m⟩² = 0.38 electron masses). That is Fröhlich's αħω, with ε∞ = 2.5, ε₀ = 4.6 and a mean polar phonon of 21 meV. The Born charges and ε∞ are by perturbation theory in our DFT code, with r²SCAN.", "The phonons' mean energy is 12 meV. The atoms' root mean square displacements along one axis at 0 and 300 K are, in pm: K 6.6 and 16.2; Br 5.7 and 16.3.", "The thermal expansion is by the quasi-harmonic approximation to first order, in the learned potential PET-OMAD, on a structure that the potential relaxed and DFT didn't. Put on the ground state's own cell, it changes the volume by +0.89% at 0 K and +4.05% at 300 K. In r²SCAN+rVV10 that moves the gap by −26 and −115 meV, with a slope of −0.346 meV/K near 300 K. A second learned potential, PET-MAD, gives its own expansion, likewise of a structure that it relaxed, by which the gap in r²SCAN+rVV10 moves by −24 and −101 meV, with a slope of −0.307 meV/K. Such potentials' expansions are typically 10 to 20% off measurement.", "In all, the gap lies −244 meV from the static crystal's at 0 K, and −625 meV at 300 K. Near 300 K it changes by −1.650 meV/K: −1.304 by vibrations and −0.346 by expansion. With r²SCAN+rVV10's static gap of 5.05 eV, that leaves 4.43 eV at 300 K.", "The phonons were calculated in one supercell, of 54 atoms and with one wave vector for its electrons, and interpolated to a mesh of 24×24×24, with a correction for longer polar waves. Halving that mesh moves the shifts at 0 and 300 K by 27 and 5 meV, and the slope by 0.15 meV/K. A hole couples so strongly that it may well trap itself, which this theory leaves out. The sum's broadening, of 20 meV, makes the polar phonons' part of the slope a tenth or two too steep."], "on_the_method": {"caveats": ["A hole couples so strongly that it may well trap itself, which this theory leaves out.", "A second learned potential, PET-MAD, gives its own expansion, likewise of a structure that it relaxed, by which the gap in r²SCAN+rVV10 moves by −24 and −101 meV, with a slope of −0.307 meV/K. Such potentials' expansions are typically 10 to 20% off measurement."]}}, "run_times": {"this_calculation": ["Our DFT code, r²SCAN single point (2 atoms, 5×5×5 k-mesh): 1 s on 4 vCPUs (Intel Xeon).", "Our DFT code, r²SCAN DFPT permittivity and Born charges with their ground state (2 atoms, 5×5×5 k-mesh, 6×6×6 k-mesh for the field's response in a reduced basis): 12 s on 4 vCPUs (Intel Xeon).", "The learned potential PET-OMAD, relaxation, and quasi-harmonic phonons in supercells (2-atom unit cell): 27 s on 4 vCPUs (AMD EPYC).", "Our DFT code, r²SCAN+rVV10 single point, 7 runs (2 atoms, 8×8×8 k-mesh): 2 s each on 4 vCPUs (Intel Xeon), summing to 14 s.", "Our DFT code, r²SCAN+rVV10 single point with band energies, 7 runs (2 atoms, 5×5×5 k-mesh): from 2 s (bands at 32 k-points) to 2 s (bands at 20 k-points) on 4 vCPUs (Intel Xeon), summing to 14 s.", "The learned potential PET-MAD, relaxation, and quasi-harmonic phonons in supercells (2-atom unit cell): 26 s on 4 vCPUs (AMD EPYC)."]}}